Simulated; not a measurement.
{"formula": "PaCoGeH", "space_group": "P-6m2", "property": "optical response and colour of a metal", "method": {"name": "r²SCAN", "program": "dft", "known_error": "In our tests on 21 metals, its reflectance near 633 nm missed the measured one by 4 percentage points in the median, but by 19 to 28 in copper, TiN and AuAl₂, and in an earlier test by 38 in VN."}, "notes": ["The spectrum is that of independent particles, without local fields or spin–orbit coupling. The free electrons' damping isn't calculated, but taken as 0.1 eV. The transitions between bands are smeared by 0.1 eV, and their lifetimes, which would smooth peaks and dips, are left out.", "A reflectance is a flat surface's at normal incidence, and the colour is that of its mirror reflection in daylight. They and ε are means over polarisations. The film is free-standing and has that mean ε, and the sunlight is AM1.5G. The sphere is far smaller than the wavelength, and a value for a range is a mean over photon energy.", "The lowest plasmon is taken as the first energy at which ε₁ rises through zero with an ε₂ under 2, or under 5 if that zero is sharp. The strongest peak of energy loss can lie far higher. Over 8 eV ε₁ often grazes zero, so the plasmon can be many eV wide, and another zero could have counted. Its energy hasn't been tested against measurement.", "The remaining notes are on the crystal's structure and ground state.", "Few compounds of Pa have been made, so a missing competing phase is likelier than usual.", "DFT can miss strong correlation in the 5f bands of protactinium, so the real states at the Fermi level may be quite different.", "r²SCAN can give a metal moments that are too large, or that the real one lacks, and can choose the wrong order."], "caution": "Some of these results are doubtful; see the notes after them.", "values": {"unscreened_plasma_energy_of_free_electrons_eV": 2.09, "least_unscreened_plasma_energy_over_polarisations_eV": 1.7, "polarisation_of_plasmon_and_onset": "along c", "lowest_plasmon_eV": 17.23, "interband_onset_eV": null, "reflectance_percent": {"450 nm": 49, "550 nm": 52, "633 nm": 56, "650 nm": 56}, "permittivity_at_633_nm": {"ε1": 6.1, "ε2": 28}, "interband_ε2": {"0.5 eV": 27, "0.75 eV": 13, "1 eV": 16, "1.25 eV": 25, "1.5 eV": 33, "2 eV": 28, "3 eV": 14, "5 eV": 11}, "colour_CIELAB": {"L*": 78, "a*": 2, "b*": 4, "C*": 4}, "sunlight_absorbed_by_an_opaque_piece_percent": 47, "daylight_through_a_10_nm_film_percent": 20, "width_of_hyperbolic_range_eV": 0.0, "absorption_of_a_small_sphere_in_water_um2_per_um3": {"400 to 700 nm": 13, "700 to 1350 nm": 2.9}, "mean_interband_ε2_from_800_to_2500_nm": 21}, "structure": {"cell": {"a": 4.173, "c": 3.66}, "sites": [["Pa", "1a", 0, 0, 0], ["Co", "1d", "1/3", "2/3", 0.5], ["Ge", "1f", "2/3", "1/3", 0.5], ["H", "1c", "1/3", "2/3", 0]], "relaxed_in": "r²SCAN", "starting_structure": "a calculated one from the Alexandria database"}, "ground_state": {"method": "r²SCAN", "program": "dft", "energy_above_hull_meV_per_atom": 0, "magnetic_order": "antiferromagnetic"}, "notes_on_the_results": {"notes": ["The free electrons' plasma energy is 2.09 eV (1.7 across c and 2.7 along c). The plasmon is given for light polarised along c, where the crystal conducts best. That polarisation's ε₁ first rises through zero at 0.22 eV, but with an ε₂ of 108 that is too damped to count as a plasmon. The lowest zero that is sharp, or has little loss, is the plasmon at 17.23 eV.", "Up to 8 eV, the mean ε₂ of the transitions between bands has a local peak of 34 at 1.6 eV. For light polarised along c, the ε₂ of the transitions between bands is already over 1 at 0.3 eV, the lowest energy that is looked at, so no onset is given. A clear window, in which it stays under 1 just above the plasmon, is looked for only where the plasmon lies under 5 eV.", "At 633 nm, depending on the polarisation, it reflects 57% across c and 55% along c, a contrast of 2 points.", "The absorption of a small sphere of it in water has no strong, clear peak between 0.5 and 5 eV, but rises to 41 μm² per μm³ by 5 eV. The sphere's plasmon needs ε₁ near −3.5 and a small ε₂.", "From 4.81 eV to 6.43 eV, ε₁ is negative for one polarisation and positive for another, and that is the widest of several such stretches. But to count as hyperbolic it has to be larger in size than ε₂ in both, and no such range is 0.05 eV wide. Within that stretch it comes nearest at 5.76 eV, where ε is 2.5 + 8.7i across c and −2.3 + 8.3i along c.", "These are the figures of the magnetic order that is given, and can change much with that order. The plasma energy and colour can be far off if the moments are false. Correlation, which makes the electrons of a narrow f band heavier, is left out, so the real plasma energies are probably lower. Its magnetic order, with its orbitals, has less symmetry than the structure, and so adds to any difference between polarisations. Domains, or warmth, would average that part out. r²SCAN misplaces the f levels of Pa, so the transitions from or to them are unreliable."]}, "run_times": {"this_property": ["r²SCAN single point with independent-particle optics (8 atoms, 768 k-points, 69 empty bands, k·p interpolation between the k-points, spin-polarised): 21 min on 16 vCPUs (Intel Xeon)."]}}